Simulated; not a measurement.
{"formula": "SrCu4As2", "space_group": "R-3m", "property": "Bader charges", "method": {"name": "r²SCAN, with Bader's analysis of the density", "program": "our DFT code", "known_error": "In our tests on over 100 crystals, our DFT code's and VASP's mean charges of an element differed by 0.01 e in the median, and by about 0.3 e at most, in perchlorates, where our DFT code's match a calculation with all the electrons."}, "notes": ["Sites are numbered by element in the order of the structure's list, and are given only where an element's atoms differ by 0.05 e or more.", "A Bader charge is not an oxidation state: in a salt it's usually smaller, and in an alloy it also counts how the atoms share the space.", "Our own script averages the atoms' charges, and gives any maximum of the density on a bond between two like atoms of a non-metal or metalloid to those atoms.", "Electrons between the atoms, as in an electride, count as an atom's unless the density has a maximum there."], "values": {"mean_charges_e": {"Sr": 1.39, "Cu": 0.12, "As": -0.93}, "charges_of_unlike_sites_e": {"Cu1": 0.18, "Cu2": 0.06}, "mean_basin_volumes_Å3": {"Sr": 18.7, "Cu": 12.9, "As": 23.7}}, "structure": {"cell": {"a": 4.159, "c": 23.598}, "sites": [["Sr", "3a", 0, 0, 0], ["Cu", "6c", 0, 0, 0.1447], ["Cu", "6c", 0, 0, 0.4412], ["As", "6c", 0, 0, 0.2476]], "relaxed_in": "r²SCAN", "starting_structure": "a measured one from the Crystallography Open Database"}, "ground_state": {"method": "r²SCAN", "program": "our DFT code", "energy_above_hull_meV_per_atom": 28, "magnetic_order": "none"}, "run_times": {"this_property": ["Our DFT code, r²SCAN single point with Bader charges (7 atoms, 864 k-points): 29 s on 4 vCPUs (AMD EPYC)."]}}